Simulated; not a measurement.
{"subject": "Segregation of Sn in place of Si to the Σ11 (113)[1-10] symmetric tilt boundary of CoSi2 (fluorite)", "series": ["Guests in place of Si at the Σ11 (113)[1-10] symmetric tilt boundary of CoSi2 (fluorite), in which the guest changes", "Sn in place of Si at the grain boundaries of CoSi2 (fluorite), in which the boundary changes"], "method": "Plane-wave PAW r²SCAN, at a cutoff of 510 eV, with no spin–orbit coupling, zero-point energy or entropy. The periodic cell has 180 sites and one guest for every 0.94 nm² of the boundary, 8.4 Å from its images. Its size is fixed, and its second boundary, whose atoms are held, is 12.1 Å away. The learned potential PET-MAD proposed forms at the boundary from 94 starts. r²SCAN relaxed 10 of those forms, mostly the likeliest to be lowest. The perfect crystal, in a cell of 96 sites, was searched likewise. Throughout, the perfect crystal included, the guest replaces one Si atom. It may prefer another sort of site, which isn't compared here. A guest beside a vacancy wasn't tried, and a large one may lie lower there. Relaxations ran to 0.015 eV/Å, looser than the program's default, on 4 k-points with a Gaussian smearing of 0.25 eV. Each energy is a single point on 25 k-points, at a smearing of 0.15 eV, with a search for lower electronic states, extrapolated to no smearing. In those the program solves a few k-points and interpolates to the rest, which isn't its default, and the search's trials take a coarser mesh. The other cells' meshes are about as dense. The other methods are such single points on r²SCAN's lowest structures, scaled to their own volume of CoSi2: PBEsol (390 eV, lengths × 0.9993) and RPBE (390 eV, lengths × 1.0144). Neighbours are an element's atoms up to 1.25 times as far as its nearest. A Bader charge is left out where the program warned that the basins are ill-defined. A segregation energy is a form's energy less that of the guest's lowest form in the perfect crystal, so a negative one means that the boundary binds it. Whether the guest would dissolve or precipitate isn't tested.", "known_errors": "In our tests on 6 cases in conducting compounds, twice the area moved the lowest segregation energy by 0.03 eV on average (3% of the mean size, and at most 0.05 eV), and the change in the work of separation by 0.02 eV on average (2% of the mean size, and at most 0.03 eV). Harder searches on other potentials found a form over 0.05 eV lower, in the bulk or at the boundary, in 1 of 20 random cases, and on the faces in 1 of 20. The wider cells were of NiAl, RuAl and TiN, the searches were in those, ZrN and TaN, and neither had a silicide or an antisite. ", "lab_check": "Too few measurements could be compared to pass or fail our segregation energies in conducting compounds. Against the only one, a loosely measured free energy in NiAl, r²SCAN bound the guest too strongly, by 438% of the measured size.", "clean_boundary": {"method": "r²SCAN", "crystal": "fluorite", "sigma": 11, "disorientation_deg": 50.48, "energy_J_m2": 1.024, "excess_volume_A": 0.06, "work_of_separation_J_m2": 3.26, "roomiest_hole_radius_A": 2.29, "roomiest_hole_radius_in_the_bulk_A": 2.3, "repeat_in_coincidence_cells": 2, "found_by": "A search of 2,272 trials on interatomic potentials, ranked by the learned PET-MAD, varied the grains' slide, the boundary's number of atoms and its repeat, at the crystal's composition. r²SCAN relaxed the lowest candidates, and this is the lowest of those that ended soundly, or the simplest that ties with it."}, "in_the_perfect_crystal": [{"form": "in place of Si", "r²SCAN": {"site_without_the_guest": {"neighbours": "4 Co at a mean 2.30 Å and 6 Si at a mean 2.66 Å", "Voronoi_volume_A3": 13.5}, "guest_to_neighbours_A": {"Co": [2.43, 2.43, 2.43, 2.43], "Si": [2.73, 2.73, 2.73, 2.73, 2.73, 2.73]}, "guest_Voronoi_volume_A3": 15.1, "largest_move_of_the_host_A": 0.13, "guest_Bader_charge_e": 0.59}}], "at_the_boundary": [{"form": "in place of Si, 1.4 Å from the plane", "such_places_per_nm2": 2.13, "r²SCAN": {"site_without_the_guest": {"neighbours": "4 Co at a mean 2.41 Å and 6 Si at a mean 2.69 Å", "Voronoi_volume_A3": 14.2}, "guest_to_neighbours_A": {"Co": [2.5, 2.56, 2.57, 2.65], "Si": [2.7, 2.73, 2.74, 2.76, 2.9, 3.12]}, "guest_Voronoi_volume_A3": 16.6, "largest_move_of_the_host_A": 0.26, "segregation_energy_eV": -0.94}}, {"form": "in place of Si, 1.5 Å from the plane", "such_places_per_nm2": 2.13, "r²SCAN": {"site_without_the_guest": {"neighbours": "4 Co at a mean 2.42 Å and 6 Si at a mean 2.67 Å", "Voronoi_volume_A3": 14.2}, "guest_to_neighbours_A": {"Co": [2.5, 2.56, 2.6, 2.66], "Si": [2.67, 2.71, 2.73, 2.78, 2.88, 3.1]}, "guest_Voronoi_volume_A3": 16.7, "largest_move_of_the_host_A": 0.26, "segregation_energy_eV": -0.94}}, {"form": "in place of Si, on the plane (the roomiest site)", "such_places_per_nm2": 2.13, "r²SCAN": {"site_without_the_guest": {"neighbours": "4 Co at a mean 2.33 Å and 6 Si at a mean 2.74 Å", "Voronoi_volume_A3": 14.8}, "guest_to_neighbours_A": {"Co": [2.46, 2.5, 2.51, 2.57], "Si": [2.69, 2.8, 2.84, 2.88, 2.92, 2.96]}, "guest_Voronoi_volume_A3": 17.2, "largest_move_of_the_host_A": 0.32, "guest_Bader_charge_e": 0.51, "segregation_energy_eV": -0.84}}, {"form": "in place of Si, on the plane", "such_places_per_nm2": 2.13, "r²SCAN": {"site_without_the_guest": {"neighbours": "4 Co at a mean 2.33 Å and 6 Si at a mean 2.73 Å", "Voronoi_volume_A3": 14.7}, "guest_to_neighbours_A": {"Co": [2.46, 2.49, 2.5, 2.57], "Si": [2.69, 2.78, 2.84, 2.88, 2.9, 2.94]}, "guest_Voronoi_volume_A3": 17.0, "largest_move_of_the_host_A": 0.3, "guest_Bader_charge_e": 0.52, "segregation_energy_eV": -0.75}}, {"form": "in place of Si, 1.5 Å from the plane", "such_places_per_nm2": 2.13, "r²SCAN": {"site_without_the_guest": {"neighbours": "4 Co at a mean 2.38 Å and 6 Si at a mean 2.69 Å", "Voronoi_volume_A3": 13.7}, "guest_to_neighbours_A": {"Co": [2.46, 2.54, 2.54, 2.63], "Si": [2.67, 2.68, 2.74, 2.75, 3.03, 3.05]}, "guest_Voronoi_volume_A3": 15.9, "largest_move_of_the_host_A": 0.27, "segregation_energy_eV": -0.66}}, {"form": "in place of Si, 2.3 Å from the plane", "such_places_per_nm2": 2.13, "r²SCAN": {"site_without_the_guest": {"neighbours": "4 Co at a mean 2.37 Å and 6 Si at a mean 2.66 Å", "Voronoi_volume_A3": 13.8}, "guest_to_neighbours_A": {"Co": [2.44, 2.46, 2.48, 2.64], "Si": [2.65, 2.69, 2.69, 2.81, 2.82, 2.84]}, "guest_Voronoi_volume_A3": 15.6, "largest_move_of_the_host_A": 0.16, "guest_Bader_charge_e": 0.58, "segregation_energy_eV": -0.47}}, {"form": "in place of Si, 1.1 Å from the plane (the tightest site)", "such_places_per_nm2": 2.13, "r²SCAN": {"site_without_the_guest": {"neighbours": "4 Co at a mean 2.34 Å and 6 Si at a mean 2.54 Å", "Voronoi_volume_A3": 12.1}, "guest_to_neighbours_A": {"Co": [2.39, 2.4, 2.54, 2.67], "Si": [2.46, 2.57, 2.58, 2.75, 2.87, 2.89]}, "guest_Voronoi_volume_A3": 14.3, "largest_move_of_the_host_A": 0.27, "guest_Bader_charge_e": 0.33, "segregation_energy_eV": 0.74}}], "lowest_form": {"segregation_energy_eV": {"r²SCAN": -0.94, "PBEsol": -0.88, "RPBE": -0.86}, "agreement": "The methods agree on the sign. In r²SCAN, PBEsol and RPBE the boundary binds the guest. They span 0.08 eV, or 9% of the largest."}, "cohesion": {"method": "The cell is parted at the weakest cut that was found for the clean boundary (others may be as weak) by 13 Å of vacuum, with a dipole correction, and relaxed. The change in the work of separation is the guest's energy on the faces less that in its lowest form at the boundary (Rice and Wang's measure), so a positive one strengthens it and a negative one embrittles it. This is ideal brittle parting, with no plasticity, and it matters only as far as the guest gathers there. r²SCAN relaxed 4 of the potential's forms on the faces.", "lab_check": "Too few measurements could be compared to pass or fail our changes to cohesion in conducting compounds. r²SCAN had the right sign for 0 of 2 guests that mechanical tests find to strengthen NiAl's boundaries, or for 2 of 2 with the guest left where the cut finds it. No other compound was checked.", "doubts": ["Some of these results are doubtful; see the notes after them."], "with_the_guest_in_its_lowest_form_on_or_just_under_either_face": {"form": "in place of Si, 0.5 Å beyond the outermost plane of a face that ends in Co and Si", "r²SCAN": {"site_without_the_guest": {"neighbours": "2 Co at a mean 2.34 Å and 3 Si at a mean 2.51 Å"}, "guest_off_that_site_A": 0.56, "guest_to_neighbours_A": {"Co": [2.54, 2.75], "Si": [2.85, 2.87, 3.04]}, "largest_move_of_the_host_A": 0.44, "guest_Bader_charge_e": 0.37, "change_in_work_function_eV": -0.15, "segregation_energy_eV": -2.37}, "change_in_work_of_separation_eV_per_guest": {"r²SCAN": -1.42, "PBEsol": -1.39, "RPBE": -1.4}, "at_this_coverage": {"r²SCAN": {"J_m2": -0.24, "percent_of_the_clean_work": -7.4}}, "agreement": "The methods agree on the sign. In r²SCAN, PBEsol and RPBE it lowers the work of separation of the boundary. They span 0.03 eV, or 2% of the largest."}, "with_the_guest_left_where_that_cut_finds_it": {"form": "in place of Si, 0.4 Å beneath the outermost plane of a face that ends in Co and Si, though open to the vacuum", "r²SCAN": {"site_without_the_guest": {"neighbours": "3 Co at a mean 2.23 Å and 5 Si at a mean 2.71 Å"}, "guest_off_that_site_A": 1.34, "guest_to_neighbours_A": {"Co": [2.5, 2.94, 3.03], "Si": [2.67, 2.69]}, "largest_move_of_the_host_A": 0.18, "guest_Bader_charge_e": 0.34, "change_in_work_function_eV": -0.06, "segregation_energy_eV": -1.71}, "change_in_work_of_separation_eV_per_guest": {"r²SCAN": -0.76, "PBEsol": -0.52, "RPBE": -0.65}, "at_this_coverage": {"r²SCAN": {"J_m2": -0.13, "percent_of_the_clean_work": -4.0}}, "agreement": "The methods agree on the sign. In r²SCAN, PBEsol and RPBE it lowers the work of this parting, which isn't the easiest. They span 0.24 eV, or 32% of the largest."}, "notes_on_the_results": {"doubts": ["In r²SCAN, on the faces, the cell without the guest is magnetic, which may be an artefact.", "So its faces are metastable, and the value of a guest that disturbs them is unsure by up to about 0.6 eV."]}}, "structure": {"about": "The lowest form at the boundary, relaxed in r²SCAN, in Å, from the guest outwards. The boundary is normal to z.", "cell": [[9.397, 6.233, 0.0], [-5.638, 6.233, 0.0], [0.0, 0.0, 24.167]], "atoms": "Sn 0.00 0.00 0.00; Co -0.04 -0.92 2.32; Co 2.02 -0.18 -1.55; Co -2.09 -0.25 -1.47; Co -0.03 2.53 0.76; Si -1.94 1.86 -0.16; Si 1.90 1.95 -0.20; Si 1.88 -1.54 1.26; Si -1.94 -1.56 1.20; Si -0.01 0.33 -2.88; Si -0.03 1.38 2.80; Si 2.00 -2.59 -1.22; Si -2.07 -2.63 -1.22; Si -1.92 1.93 -2.43; Si 3.69 0.20 0.21; Si 1.87 2.08 -2.44; Si -3.78 0.19 0.22; Si -0.04 -3.19 2.05; Si -0.14 3.59 -1.25; Si 1.86 -0.29 3.52; Si -1.91 -0.31 3.54; Si 1.84 3.10 2.02; Si -1.87 3.08 2.05; Co 1.86 -3.71 0.80; Co -0.05 2.66 -3.36; Co -1.92 -3.78 0.77; Si -1.84 -1.27 -3.69; Si 1.79 -1.24 -3.72; Si -0.01 -4.38 -0.16; Co 3.75 -0.85 2.23; Co -3.79 -0.87 2.24; Co 3.75 2.56 0.79; Si -0.02 -4.12 -2.38; Si 3.75 0.44 -2.94; Si -0.03 -2.01 4.35; Co 1.85 1.96 4.00; Si -3.83 0.44 -2.90; Co -1.90 1.95 4.01; Si 3.73 1.40 2.79; Si -3.78 1.38 2.80; Si -0.03 4.81 1.02; Co 3.75 -1.86 -2.61; Co -0.03 -0.69 -4.90; Co -3.80 -1.87 -2.61; Co 1.87 -3.51 -3.37; Co -1.93 -3.58 -3.34; Si -3.79 -3.16 2.05; Si 3.85 3.61 -1.24; Si -0.04 -2.97 -4.62; Si -0.03 1.55 -5.41; Co 5.55 -0.28 -1.31; Co 3.77 2.72 -3.38; Co -5.60 -0.24 -1.35; Si -0.02 2.52 5.19; Si 5.59 1.79 -0.13; Co -0.03 -4.31 4.02; Si -5.67 -1.40 1.02; Si -1.91 -4.86 2.81; Si 1.85 3.26 -4.63; Co 1.86 -1.41 5.49; Si -1.90 3.22 -4.70; Co -1.91 -1.43 5.54; Si 3.74 -1.98 4.31; Si -3.78 -1.99 4.31; Co 1.85 5.38 2.19; Si 0.06 4.97 -3.67; Co 3.75 -0.70 -4.88; Co -3.79 -0.70 -4.86; Si 1.85 4.26 4.29; Si 1.86 0.84 6.00; Si -1.91 0.84 6.00; Si -1.90 -6.10 0.10; Si 1.87 -0.14 -6.12; Si 5.61 1.93 -2.40; Si -1.92 -0.14 -6.12; Si 5.62 -0.31 3.50; Si 1.85 -3.72 5.18; Si -5.68 -0.31 3.47; Si -1.91 -3.72 5.20; Si -3.77 -3.01 -4.69; Si 3.74 1.55 -5.41; Si -0.02 -0.85 6.71; Si -3.78 1.56 -5.40; Si -1.89 -5.94 -2.75; Si 3.73 2.52 5.18; Si -5.74 -1.24 -3.68; Co 5.61 1.94 4.01; Si -0.03 -1.82 -6.93; Co 1.85 2.12 -6.60; Co -1.91 2.10 -6.64; Co -0.02 4.82 5.51; Co -0.02 1.39 7.25; Si -1.91 -4.68 -5.39; Co 1.85 5.56 -4.86; Si 3.73 -0.85 6.70; Si -3.80 -0.85 6.71; Co -0.03 -4.12 -6.59; Co -5.67 -1.40 5.48; Si 1.85 -2.52 7.43; Si 3.74 -1.83 -6.94; Si -3.79 -1.82 -6.93; Si -1.90 -2.56 7.50; Si 5.60 0.84 6.00; Si -0.02 2.67 -7.81; Co 3.73 1.40 7.25; Si -5.66 0.84 6.01; Co -3.78 1.40 7.26; Si 5.62 -0.14 -6.13; Si -5.66 -0.14 -6.11; Si -0.02 3.68 7.49; Co 1.86 -1.25 -8.10; Si 1.85 4.42 -6.92; Co -1.91 -1.26 -8.11; Co -3.78 -4.13 -6.63; Si 1.85 -3.55 -7.80; Si -1.90 -3.56 -7.81; Si 1.86 5.38 6.70; Si -1.83 1.96 8.43; Si 1.77 1.98 8.45; Si 1.85 1.01 -8.61; Si -1.90 0.99 -8.63; Co -1.90 -4.85 7.26; Co 0.00 -1.94 8.76; Si 3.73 2.68 -7.80; Si 3.72 3.72 7.42; Si -0.02 -0.69 -9.30; Si -0.04 0.43 9.35; Si -0.11 -4.26 8.45; Co 3.71 -1.99 8.74; Co -3.82 -1.99 8.74; Co 1.88 4.29 8.76; Si 1.85 -1.21 9.69; Co 5.62 -1.26 -8.11; Co -5.67 -1.25 -8.10; Si 3.76 0.29 9.23; Si -3.76 0.29 9.23; Si -1.91 -1.37 9.70; Co -0.02 1.55 -9.90; Si 3.73 -0.70 -9.31; Si -3.79 -0.70 -9.31; Si 5.62 0.99 -8.63; Si 5.68 1.96 8.43; Si -5.67 1.01 -8.61; Co 1.85 -3.67 9.51; Si 1.84 -2.40 -10.06; Co 3.73 2.56 9.51; Si -1.90 -2.40 -10.08; Co 3.73 1.56 -9.87; Co -3.79 1.56 -9.87; Si -0.01 3.83 -10.08; Si -0.03 4.86 9.70; Co -1.98 0.93 10.75; Si 1.86 5.54 -9.30; Co 1.91 0.99 10.80; Co -1.90 -4.68 -9.90; Si -1.92 -5.81 9.35; Si 0.10 -2.87 10.86; Si -5.66 -1.21 9.69; Si 3.72 3.83 -10.06; Si 1.85 2.14 -11.06; Si -1.90 2.10 -11.06; Co -0.02 -1.79 -11.31; Si 1.98 3.36 10.86; Si -2.03 3.33 10.86; Si -0.03 -4.10 -11.06; Si -3.91 -2.90 10.86; Si -0.04 0.54 -11.96; Co 3.72 -1.85 -11.29; Co -3.79 -1.85 -11.29; Co 5.54 0.93 10.75; Si -1.92 -1.18 11.93; Si 1.87 -1.12 11.96; Co -5.60 0.99 10.80; Co 1.86 4.44 -11.32; Si -3.78 -4.13 -11.06; Si 3.74 0.49 -11.85; Si -3.77 0.49 -11.85; Si 5.60 -1.18 11.93; Si -5.65 -1.12 11.96; Si -1.92 -5.69 -11.96"}, "run_times": ["relaxations with the learned potential PET-MAD, which propose the guest's sites, 3 runs (96 to 180 atoms): 84 to 693 s each on 16 vCPUs (AMD EPYC, Intel Xeon).", "r²SCAN relaxation, 14 runs (96 to 180 atoms): 70 to 354 s each on 8 vCPUs (AMD EPYC, Intel Xeon).", "r²SCAN single point, with a search for lower electronic states, in the DFT code, 2 runs (96 atoms): 477 to 589 s each on 8 vCPUs (AMD EPYC).", "PBEsol stresses of the perfect crystal, for its lattice, in the DFT code (3 atoms): 6 s on 16 vCPUs (AMD EPYC).", "PBEsol single point, with a search for lower electronic states, in the DFT code, 2 runs (96 atoms): 176 to 441 s each on 8 vCPUs (AMD EPYC, Intel Xeon).", "RPBE stresses of the perfect crystal, for its lattice, in the DFT code (3 atoms): 6 s on 16 vCPUs (AMD EPYC).", "RPBE single point, with a search for lower electronic states, in the DFT code, 2 runs (96 atoms): 163 to 610 s each on 8 vCPUs (AMD EPYC, Intel Xeon).", "r²SCAN single point, with a search for lower electronic states, in the DFT code, 10 runs (180 atoms): 51 to 111 s each on one H200.", "PBEsol single point, with a search for lower electronic states, in the DFT code, 3 runs (180 atoms): 21 to 32 s each on one H200.", "RPBE single point, with a search for lower electronic states, in the DFT code, 2 runs (180 atoms): 23 to 30 s each on one H200.", "r²SCAN relaxation (180 atoms): 28 s on one H100.", "r²SCAN relaxation, 3 runs (180 atoms): 16 to 32 s each on one H200.", "r²SCAN relaxation, 5 runs (180 atoms): 374 to 1,300 s each on 16 vCPUs (AMD EPYC, Intel Xeon).", "r²SCAN single point, with a search for lower electronic states, in the DFT code, 4 runs (180 atoms): 1,352 to 4,539 s each on 32 vCPUs (Intel Xeon).", "PBEsol single point, with a search for lower electronic states, in the DFT code, 2 runs (180 atoms): 47 to 49 s each on one H100.", "RPBE single point, with a search for lower electronic states, in the DFT code, 3 runs (180 atoms): 41 to 53 s each on one H100."]}